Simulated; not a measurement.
{"formula": "HgCdSe2", "space_group": "P3m1", "property": "relaxed structure and formation energy", "method": {"name": "r²SCAN+rVV10", "program": "dft", "known_error": "On compounds with a large volume per atom in our tests, it missed measured formation enthalpies by 0.06 eV per atom and volumes by 1.7% on average. Its competing phases and elements may have used one too. Put on one zero, their energies agreed within 0.13 meV per atom in nine of ten, but about one magnetic run in fifty ended in another state."}, "notes": ["A learned potential took the relaxation's first steps, and DFT finished it. No distortion of lower symmetry was looked for, except any that an order of spins or orbitals brings, so the crystal may be unstable against one.", "The hull is built from a list of measured and predicted phases of these elements, in the same method. Most of those were relaxed by a learned potential and then loosely by DFT, which in a few left the potential's cell as it was.", "A label such as Se1 counts that element's sites, in the structure's order.", "The formation energy is relative to solid Hg, hcp Cd and trigonal Se."], "caution": "Some of these results are doubtful; see the notes after them.", "structure": {"cell": {"a": 4.332, "c": 7.069}, "sites": [["Hg", "1a", 0, 0, 0], ["Cd", "1b", "1/3", "2/3", 0.4972], ["Se", "1a", 0, 0, 0.3769], ["Se", "1b", "1/3", "2/3", 0.8725]], "relaxed_in": "r²SCAN+rVV10", "before_relaxation": {"source": "a calculated one from the Open Quantum Materials Database", "space_group": "P3m1", "cell": {"a": 4.401, "c": 7.167}, "sites": [["Hg", "1a", 0, 0, 0], ["Cd", "1b", "1/3", "2/3", 0.4978], ["Se", "1a", 0, 0, 0.3784], ["Se", "1b", "1/3", "2/3", 0.8731]]}}, "values": {"formation_energy_eV_per_atom": -0.472, "energy_above_hull_meV_per_atom": 18, "cohesive_energy_eV_per_atom": 2.34, "band_gap_eV": 0.1, "gap_is_direct": true, "least_direct_gap_eV": 0.1, "density_g_per_cm3": 6.81, "volume_Å3_per_atom": 28.72, "magnetic_order": "none", "formation_energy_with_spin_orbit_eV_per_atom": -0.477, "band_gap_with_spin_orbit_eV": 0.0, "states_at_fermi_level_with_spin_orbit_per_eV_per_atom": 0.009, "dimensions_of_bonding": 3, "is_polar": true, "nearest_neighbours_Å": {"Cd–Se": 2.64, "Hg–Se": 2.66}, "neighbours": {"Hg": "4 Se at 2.66 Å [HgSe₄ tetrahedron]", "Cd": "4 Se (3 at 2.64 and 1 at 2.65 Å) [CdSe₄ tetrahedron]", "Se1": "3 Cd at 2.64 Å and 1 Hg at 2.66 Å", "Se2": "1 Cd at 2.65 Å and 3 Hg at 2.66 Å"}, "lowest_mixture_of_other_formulas": [{"formula": "CdSe", "space_group": "P6_3mc", "share_of_atoms": 0.5, "formation_energy_eV_per_atom": -0.726, "structure_is_from": "the Materials Project"}, {"formula": "HgSe", "space_group": "P3_221", "share_of_atoms": 0.5, "formation_energy_eV_per_atom": -0.254, "structure_is_from": "the Materials Project"}], "energy_above_that_mixture_meV_per_atom": 18}, "notes_on_the_results": {"notes": ["The values with spin–orbit coupling rest on a further run, with no atom moved. All the others leave it out. The states at the Fermi level that it has with the coupling are averaged over about 0.1 eV, and the mesh of k-points doesn't resolve so few.", "With a gap as narrow as this crystal's, r²SCAN+rVV10 can put the wrong valley lowest, as it does in Ge.", "Through its 4 Se, Hg shares corners with 6 Hg (Hg–Se–Hg 109°) and 6 Cd. Through its 4 Se, Cd shares corners with 6 Hg and 6 Cd (Cd–Se–Cd 110°).", "The HgSe in the mixture lies 24 meV per atom below its usual form, which is in space group F-43m (COD 9000047).", "Another structure of this formula, one from the Materials Project in space group R3m, lies 2 meV per atom below the crystal, which counts as a tie, and has nearly the same volume.", "No lower state came from starting with parallel spins.", "The band gap is direct, at Γ.", "With spin–orbit coupling any gap is at most 0.03 eV.", "In r²SCAN+rVV10, a gap as narrow as this crystal's is often half the real one, or less."]}, "run_times": {"relaxation_and_ground_state": ["The learned potential PET-MAD, first guess at the structure, which DFT may not use (4 atoms): 11 s on 4 vCPUs (AMD EPYC).", "r²SCAN+rVV10 single point, 5 runs (4 atoms): from 8 s (108 k-points, spin-polarised) to 12 s (320 k-points, spin-polarised, light settings) on 4 vCPUs (AMD EPYC), summing to 46 s.", "r²SCAN+rVV10 relaxation (4 atoms, 450 k-points, 5 steps): 16 s on 4 vCPUs (AMD EPYC).", "r²SCAN+rVV10 relaxation (4 atoms, 2,250 k-points, 3 steps): 17 s on 16 vCPUs (AMD EPYC).", "r²SCAN+rVV10 single point with band energies, 2 runs (4 atoms, 450 k-points): 9 s (bands at 4 k-points) and 26 s (bands at 254 k-points) on 4 vCPUs (AMD EPYC).", "r²SCAN+rVV10+SOC single point with band energies (4 atoms, 288 k-points, bands at 7 k-points): 21 s on 4 vCPUs (AMD EPYC).", "r²SCAN+rVV10+SOC single point with density of states (4 atoms, 1,352 k-points): 57 s on 16 vCPUs (AMD EPYC).", "Together these used 28 vCPU-minutes."]}}